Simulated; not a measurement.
{"material": "amorphous In₀.₆Pr₀.₄O₁.₅ on 4H-SiC", "family": "amorphous insulators on GaN and silicon carbide", "design": {"channel": "4H-SiC", "host": "In", "guest": "Pr", "share": 0.4, "nitrogen": 0}, "what": "one cell of amorphous In₀.₆Pr₀.₄O₁.₅", "formula": "In25Pr17O63", "method": "Quenched from the melt with the learned potential PET-MAD, which also gave the vibrations, and relaxed with its cell in r²SCAN (our DFT code). The gap with vibrations is from one snapshot, so its difference from the gap at rest is noisy. A gap is at Γ. It passes over one filled level for every 20 anions, and up to as many empty ones that are spread over fewer than ten atoms. The optical permittivity is from r²SCAN in VASP.", "check_against_measurements": {"summary": "Barriers for holes were compared with 18 photoemission values from three groups, mostly of simple oxides on GaN. A change of insulator within one group's values was 0.63 eV off, against 1.03 eV for predicting no change, but among the metal oxides alone it was hardly better than predicting no change. Barriers for electrons failed the same check (1.6 eV off, no better than no change), and oxynitrides, the interface's own dipole and the other properties are unchecked.", "properties": {"barrier for holes": {"bar": "missed, with an error in a change of 0.63 eV, where 0.5 was allowed and predicting no change gives 1.03", "least_change_taken_as_resolved": "0.65 eV"}}, "failed": {"barrier for electrons": "an error in a change of 1.63 eV, against a bar of 0.50 and 1.60 for predicting no change"}}, "known_limit": "Against 12 measured cases on GaN and SiC, ten of this method's conduction edges were within about 0.8 eV, as often high as low. MgO's was about 3 eV too low, and that of an oxide of Al and Ti 1.5 eV too high. So a change in the barrier for electrons between insulators was no better than predicting none. Where our DFT code holds a lanthanide's 4f shell in the core, it uses pslibrary's PAW files with an added f projector. That projector was set by agreement with VASP, so a repeat in VASP isn't wholly independent.", "caveats": ["The learned potential treated Pr as La. DFT has Pr with its 4f shell in the core, so the edges leave out any 4f levels.", "By our own rule, a cell is partly crystallised if its cations' strongest Bragg peak is over half a perfect crystal's. Glassy ones have 0.15 to 0.4 of it, and some lie between.", "The hybrid's gaps of these glasses can miss those of real films by about 2 eV either way. Silica's is 9.9 eV against a measured 8.9 (Afanas'ev and Stesmans, 2000), and MgO's barriers on GaN are 2.3 eV for holes and 0.1 for electrons, against a measured 1.2 and 2.8 (Supardan and colleagues, 2019)."], "quench_ps": 13.8, "partly_crystallised": false, "density_g_cm3": 6.281, "optical_permittivity_zz": 4.118, "gap_ev": {"r2scan": 2.156, "hse06": 3.101, "dielectric_dependent_pbe0": 3.766, "dielectric_dependent_pbe0_with_vibrations": 3.648}, "cations": {"In": {"anions_around": 5.12, "median_bond_angstrom": 2.139}, "Pr": {"anions_around": 6.647, "median_bond_angstrom": 2.471}}, "largest_force_left_ev_angstrom": 0.034, "structure_from_learned_potential": {"lattice_angstrom": [[11.895, 0.0, 0.0], [0.0, 11.895, 0.0], [0.0, 0.0, 11.895]], "sites_fractional": [["O", 0.6366, 0.8409, 0.6744], ["In", 0.0573, 0.3226, 0.3934], ["In", 0.4419, 0.9313, 0.2988], ["Pr", 0.039, 0.6409, 0.9081], ["In", 0.9054, 0.3829, 0.8846], ["O", 0.933, 0.89, 0.0145], ["O", 0.7303, 0.3709, 0.8759], ["In", 0.8798, 0.7487, 0.4087], ["O", 0.0898, 0.907, 0.2696], ["O", 0.9293, 0.2876, 0.0279], ["In", 0.3127, 0.3886, 0.2179], ["O", 0.2135, 0.9638, 0.7973], ["O", 0.4364, 0.3556, 0.3422], ["In", 0.2993, 0.8765, 0.6726], ["O", 0.7637, 0.09, 0.181], ["O", 0.5666, 0.9134, 0.9446], ["O", 0.824, 0.7003, 0.5634], ["O", 0.1098, 0.0559, 0.5693], ["O", 0.5816, 0.1431, 0.5561], ["In", 0.0787, 0.9144, 0.9027], ["O", 0.7714, 0.0326, 0.451], ["O", 0.0042, 0.3248, 0.7545], ["In", 0.3289, 0.4063, 0.4826], ["O", 0.4135, 0.0924, 0.9928], ["O", 0.0186, 0.654, 0.3734], ["O", 0.4397, 0.4811, 0.145], ["O", 0.6825, 0.632, 0.1485], ["Pr", 0.3591, 0.5592, 0.9949], ["O", 0.9913, 0.8556, 0.5004], ["O", 0.3747, 0.2409, 0.5286], ["O", 0.9622, 0.4309, 0.4964], ["In", 0.0434, 0.4549, 0.6429], ["Pr", 0.594, 0.0758, 0.0547], ["Pr", 0.5512, 0.7028, 0.5226], ["O", 0.6164, 0.5704, 0.6839], ["O", 0.4153, 0.5481, 0.5235], ["O", 0.3892, 0.7664, 0.7833], ["O", 0.3251, 0.9045, 0.1603], ["Pr", 0.3613, 0.8986, 0.9558], ["O", 0.5728, 0.5462, 0.9278], ["In", 0.0869, 0.3244, 0.1], ["Pr", 0.1806, 0.7835, 0.4259], ["O", 0.819, 0.847, 0.2835], ["O", 0.1649, 0.184, 0.3839], ["O", 0.0364, 0.6713, 0.118], ["O", 0.0156, 0.1579, 0.2045], ["Pr", 0.9837, 0.0284, 0.4078], ["In", 0.6439, 0.9775, 0.5698], ["O", 0.745, 0.1003, 0.9279], ["Pr", 0.0927, 0.1379, 0.7394], ["In", 0.5725, 0.4331, 0.7904], ["In", 0.2426, 0.3779, 0.8032], ["O", 0.3798, 0.0237, 0.6216], ["O", 0.183, 0.7848, 0.9755], ["In", 0.9788, 0.7427, 0.643], ["Pr", 0.8302, 0.2751, 0.2399], ["O", 0.1875, 0.5419, 0.8435], ["In", 0.2688, 0.1711, 0.9639], ["O", 0.2899, 0.2083, 0.7777], ["O", 0.5251, 0.0909, 0.2834], ["In", 0.1703, 0.7961, 0.1523], ["Pr", 0.7789, 0.5044, 0.5679], ["O", 0.7612, 0.0699, 0.6826], ["O", 0.582, 0.9024, 0.1838], ["O", 0.0006, 0.3998, 0.2423], ["Pr", 0.926, 0.0849, 0.0475], ["In", 0.5222, 0.2151, 0.404], ["O", 0.8823, 0.5352, 0.9734], ["O", 0.3966, 0.465, 0.8071], ["In", 0.695, 0.9755, 0.3023], ["O", 0.9133, 0.2133, 0.4237], ["O", 0.1519, 0.295, 0.9308], ["In", 0.0976, 0.5578, 0.2489], ["In", 0.7638, 0.2023, 0.5226], ["Pr", 0.5912, 0.4824, 0.2765], ["In", 0.7134, 0.5011, 0.0192], ["In", 0.7177, 0.208, 0.7871], ["In", 0.4416, 0.1744, 0.6825], ["O", 0.7339, 0.7607, 0.9527], ["O", 0.5744, 0.8871, 0.421], ["O", 0.7035, 0.388, 0.1506], ["Pr", 0.3074, 0.6125, 0.6775], ["In", 0.5979, 0.7707, 0.0746], ["O", 0.9675, 0.8074, 0.8032], ["O", 0.7545, 0.32, 0.6498], ["Pr", 0.7981, 0.9275, 0.8314], ["O", 0.2519, 0.2464, 0.1356], ["O", 0.967, 0.0464, 0.8438], ["O", 0.2944, 0.971, 0.3847], ["O", 0.2132, 0.4211, 0.6269], ["In", 0.2659, 0.0985, 0.5012], ["O", 0.952, 0.5753, 0.7212], ["O", 0.2312, 0.6807, 0.2675], ["O", 0.2044, 0.4315, 0.3598], ["O", 0.6682, 0.5833, 0.4251], ["Pr", 0.2022, 0.0683, 0.2168], ["O", 0.5473, 0.2561, 0.7893], ["O", 0.6803, 0.3011, 0.3886], ["Pr", 0.8595, 0.7446, 0.1167], ["Pr", 0.5823, 0.7241, 0.823], ["O", 0.4451, 0.7249, 0.0119], ["O", 0.357, 0.7742, 0.5415], ["O", 0.1901, 0.4749, 0.1132], ["O", 0.1547, 0.7297, 0.6329], ["O", 0.1515, 0.0432, 0.0155]]}, "structure_after_r2scan": {"lattice_angstrom": [[11.504, -0.064, 0.13], [-0.064, 11.917, 0.046], [0.13, 0.046, 12.101]], "sites_fractional": [["O", 0.6197, 0.835, 0.6714], ["In", 0.058, 0.3178, 0.3897], ["In", 0.4411, 0.9235, 0.2959], ["Pr", 0.034, 0.6484, 0.9092], ["In", 0.9138, 0.3804, 0.8823], ["O", 0.9184, 0.8984, 0.0145], ["O", 0.7327, 0.3683, 0.8716], ["In", 0.8594, 0.7279, 0.4158], ["O", 0.0831, 0.9115, 0.2642], ["O", 0.9289, 0.2917, 0.0278], ["In", 0.3208, 0.3917, 0.219], ["O", 0.2142, 0.9622, 0.7949], ["O", 0.4448, 0.3609, 0.3419], ["In", 0.2986, 0.8738, 0.6686], ["O", 0.7689, 0.0885, 0.1854], ["O", 0.5778, 0.9094, 0.9463], ["O", 0.8092, 0.7032, 0.5797], ["O", 0.1047, 0.0473, 0.5633], ["O", 0.5826, 0.1486, 0.549], ["In", 0.0735, 0.9185, 0.9047], ["O", 0.7702, 0.0324, 0.4583], ["O", 0.0325, 0.3269, 0.7594], ["In", 0.3345, 0.4116, 0.48], ["O", 0.4178, 0.0889, 0.9795], ["O", 0.0131, 0.649, 0.3774], ["O", 0.4489, 0.4941, 0.1509], ["O", 0.6844, 0.6347, 0.1509], ["Pr", 0.3589, 0.5505, 0.9933], ["O", 0.9847, 0.844, 0.4983], ["O", 0.3685, 0.2417, 0.5234], ["O", 0.9592, 0.4192, 0.4996], ["In", 0.0444, 0.4553, 0.6377], ["Pr", 0.5919, 0.0669, 0.0629], ["Pr", 0.5617, 0.7085, 0.5254], ["O", 0.6149, 0.5677, 0.6877], ["O", 0.4303, 0.5487, 0.5225], ["O", 0.3859, 0.7673, 0.7823], ["O", 0.3298, 0.9078, 0.1527], ["Pr", 0.3587, 0.8987, 0.9466], ["O", 0.5702, 0.5389, 0.931], ["In", 0.0902, 0.3269, 0.106], ["Pr", 0.1751, 0.7818, 0.4291], ["O", 0.8247, 0.8487, 0.2974], ["O", 0.1645, 0.1748, 0.376], ["O", 0.0318, 0.6736, 0.1205], ["O", 0.0234, 0.1709, 0.1941], ["Pr", 0.9779, 0.0155, 0.4049], ["In", 0.6349, 0.9794, 0.5763], ["O", 0.7428, 0.1063, 0.9377], ["Pr", 0.0974, 0.1277, 0.7303], ["In", 0.5709, 0.4296, 0.7947], ["In", 0.2291, 0.3807, 0.7988], ["O", 0.38, 0.024, 0.6147], ["O", 0.1765, 0.7917, 0.9791], ["In", 0.9706, 0.7455, 0.6474], ["Pr", 0.8308, 0.2745, 0.2359], ["O", 0.1818, 0.5491, 0.8388], ["In", 0.2746, 0.1786, 0.9631], ["O", 0.2823, 0.2103, 0.7755], ["O", 0.5231, 0.0882, 0.2818], ["In", 0.1714, 0.7983, 0.1546], ["Pr", 0.7811, 0.5052, 0.5787], ["O", 0.7379, 0.0545, 0.702], ["O", 0.5894, 0.8955, 0.1844], ["O", 0.9971, 0.4022, 0.2452], ["Pr", 0.9276, 0.0933, 0.0436], ["In", 0.5225, 0.2153, 0.3982], ["O", 0.8892, 0.529, 0.9699], ["O", 0.3918, 0.4666, 0.8091], ["In", 0.6969, 0.9745, 0.3082], ["O", 0.9134, 0.2068, 0.4116], ["O", 0.1688, 0.3133, 0.947], ["In", 0.0954, 0.56, 0.2512], ["In", 0.7655, 0.2086, 0.5155], ["Pr", 0.6022, 0.4889, 0.2806], ["In", 0.716, 0.5052, 0.0206], ["In", 0.7172, 0.2044, 0.7897], ["In", 0.436, 0.1783, 0.6746], ["O", 0.7338, 0.7455, 0.9529], ["O", 0.5718, 0.8868, 0.4213], ["O", 0.705, 0.3934, 0.1513], ["Pr", 0.3108, 0.6131, 0.6761], ["In", 0.5924, 0.7651, 0.0723], ["O", 0.9626, 0.8079, 0.8066], ["O", 0.7699, 0.3108, 0.651], ["Pr", 0.7855, 0.9268, 0.8487], ["O", 0.2697, 0.2467, 0.1375], ["O", 0.9637, 0.051, 0.8451], ["O", 0.2882, 0.9623, 0.3796], ["O", 0.2203, 0.432, 0.6234], ["In", 0.2658, 0.0925, 0.4917], ["O", 0.9404, 0.5684, 0.7151], ["O", 0.2319, 0.6862, 0.2712], ["O", 0.2061, 0.4299, 0.3602], ["O", 0.7002, 0.6006, 0.417], ["Pr", 0.2049, 0.0704, 0.2111], ["O", 0.5434, 0.2563, 0.7806], ["O", 0.6838, 0.309, 0.3855], ["Pr", 0.8573, 0.7568, 0.1299], ["Pr", 0.5807, 0.7157, 0.8239], ["O", 0.4397, 0.7233, 0.0004], ["O", 0.3588, 0.771, 0.5403], ["O", 0.195, 0.4794, 0.1199], ["O", 0.1521, 0.7289, 0.6324], ["O", 0.1508, 0.0485, 0.0129]]}, "run_times": ["r²SCAN and HSE06 on the channel's crystal in our DFT code (8 atoms): 8 s on 16 vCPUs (Intel Xeon).", "melt, quench and vibrations of the glass with PET-MAD, 6 runs (105 atoms): 1,706 to 2,085 s each on 4 vCPUs (AMD EPYC).", "r²SCAN relaxation of the glass in our DFT code, 6 runs (105 atoms): 216 to 1,090 s each on 16 vCPUs (AMD EPYC, Intel Xeon).", "levels of the glass in our DFT code, once with HSE06 and twice with dielectric-dependent PBE0, 6 runs (105 atoms): 277 to 607 s each on 16 vCPUs (AMD EPYC, Intel Xeon).", "melt and quench of the insulator on the channel with PET-MAD, 10 runs (280 atoms): 683 to 3,486 s each on 16 vCPUs (AMD EPYC, Intel Xeon).", "r²SCAN relaxation of the stack in our DFT code, 10 runs (376 atoms): 367 to 874 s each on 16 vCPUs (AMD EPYC, Intel Xeon)."]}